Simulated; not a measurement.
{"formula": "K3BiF8", "space_group": "C2/c", "property": "relaxed structure and formation energy", "method": {"name": "r²SCAN", "program": "dft", "known_error": "On oxides and halides in our tests, it missed measured formation enthalpies by 0.07 eV per atom and volumes by 1% on average. Its competing phases and elements may have used any of our builds. Put on one zero, their energies agreed within 0.13 meV per atom in nine of ten, but about one magnetic run in fifty ended in another state."}, "notes": ["A learned potential took the relaxation's first steps, and DFT finished it. No distortion of lower symmetry was looked for, except any that an order of spins or orbitals brings, so the crystal may be unstable against one.", "The values with spin–orbit coupling rest on a further run, with no atom moved. All the others leave it out. In our tests on four compounds of Pb, formation energies lay 0.12 eV per atom below measured enthalpies on average without the coupling, and 0.03 below with it.", "The hull is built from a list of measured and predicted phases of these elements, in the same method. Most of those were relaxed by a learned potential and then loosely by DFT, which in a few left the potential's cell as it was.", "Without spin–orbit coupling, which lowers free atoms of Tl, Pb, Bi and Po, the cohesive energy is too high.", "A label such as K1 counts that element's sites, in the structure's order.", "The formation energy is relative to bcc K, rhombohedral Bi and F₂ molecules.", "The gap of a halide in r²SCAN is typically 25 to 35% too narrow, by our tests."], "values": {"formation_energy_eV_per_atom": -2.634, "energy_above_hull_meV_per_atom": 0, "cohesive_energy_eV_per_atom": 3.62, "band_gap_eV": 2.83, "gap_is_direct": true, "least_direct_gap_eV": 2.83, "density_g_per_cm3": 3.98, "volume_Å3_per_atom": 16.65, "magnetic_order": "none", "formation_energy_with_spin_orbit_eV_per_atom": -2.588, "band_gap_with_spin_orbit_eV": 2.87, "least_direct_gap_with_spin_orbit_eV": 2.87, "dimensions_of_bonding": 3, "is_polar": false, "nearest_neighbours_Å": {"Bi–F": 2.11, "K–F": 2.58}, "neighbours": {"K1": "6 F (2 at 2.58, 2 at 2.65 and 2 at 2.70 Å)", "K2": "8 F at 2.63 to 2.89 Å [1 more F at 3.43 Å]", "Bi": "8 F (6 at 2.11 and 2 at 2.13 Å) [BiF₈ square antiprism]", "F1, F2 and F3": "1 Bi at 2.11 to 2.13 Å and 3 K at 2.58 to 2.80 Å", "F4": "1 Bi at 2.11 Å and 2 K at 2.65 and 2.89 Å"}, "shortest_distances_of_other_pairs_Å": {"K–Bi": 3.77, "K–K": 3.81}, "lowest_mixture_of_other_formulas": [{"formula": "K2BiF7", "space_group": "P2_1/c", "share_of_atoms": 0.833, "formation_energy_eV_per_atom": -2.562, "structure_is_by_analogy": true}, {"formula": "KF", "space_group": "Fm-3m", "share_of_atoms": 0.167, "formation_energy_eV_per_atom": -2.929, "structure_is_from": "the Materials Project"}], "energy_above_that_mixture_meV_per_atom": -10}, "structure": {"cell": {"a": 12.413, "b": 6.149, "c": 12.223, "beta": 121.08}, "sites": [["K", "4a", 0, 0, 0], ["K", "8f", 0.2197, 0.4896, 0.1046], ["Bi", "4e", 0, 0.4335, 0.25], ["F", "8f", 0.0094, 0.3738, 0.6127], ["F", "8f", 0.11, 0.2348, 0.4108], ["F", "8f", 0.122, 0.2497, 0.2111], ["F", "8f", 0.172, 0.3974, 0.8514]], "relaxed_in": "r²SCAN", "before_relaxation": {"source": "a guess, made by putting other elements into another crystal's structure, and relaxing or resizing it with learned potentials", "space_group": "C2/c", "cell": {"a": 12.458, "b": 6.2, "c": 12.113, "beta": 120.64}, "sites": [["K", "4a", 0, 0, 0], ["K", "8f", 0.2217, 0.4914, 0.1062], ["Bi", "4e", 0, 0.4343, 0.25], ["F", "8f", 0.0053, 0.3734, 0.6088], ["F", "8f", 0.1117, 0.2367, 0.4121], ["F", "8f", 0.1196, 0.249, 0.2075], ["F", "8f", 0.1722, 0.3972, 0.8474]]}}, "notes_on_the_results": {"notes": ["Another structure of this formula, one from OQMD in space group I4/mmm, lies 41 meV per atom above the crystal.", "The relaxed crystal is itself among the listed phases, one built by analogy with a form of Na₃TaF₈.", "No moments survive from a start with parallel spins.", "The band gap is direct, at Γ."]}, "run_times": {"relaxation_and_ground_state": ["The learned potential PET-MAD, first guess at the structure, which DFT may not use (24 atoms): 15 s on 4 vCPUs (AMD EPYC).", "r²SCAN single point, 2 runs (24 atoms, 24 k-points): 8 s and 23 s (spin-polarised) on 4 vCPUs.", "r²SCAN single point (24 atoms, 96 k-points): 16 s on 16 vCPUs (Intel Xeon).", "r²SCAN relaxation (24 atoms, 24 k-points, 5 steps): 11 s on 16 vCPUs (Intel Xeon).", "r²SCAN single point with band energies (24 atoms, 24 k-points, bands at 67 k-points): 6 s on 16 vCPUs (AMD EPYC).", "r²SCAN single point with band energies (24 atoms, 24 k-points, bands at 5 k-points): 15 s on 4 vCPUs (Intel Xeon).", "r²SCAN+SOC single point with band energies (24 atoms, 24 k-points, bands at 9 k-points): 29 s on 16 vCPUs (Intel Xeon).", "Together these used 21 vCPU-minutes."]}}